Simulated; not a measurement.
{"formula": "Ba3O2Cl", "space_group": "C2/m", "property": "Bader charges", "method": {"name": "r²SCAN+rVV10, with Bader's analysis of the density", "program": "our DFT code", "known_error": "In our tests on over 100 crystals, our DFT code's and VASP's mean charges of an element differed by 0.01 e in the median, and by about 0.3 e at most, in perchlorates, where our DFT code's match a calculation with all the electrons."}, "notes": ["Sites are numbered by element in the order of the structure's list, and are given only where an element's atoms differ by 0.05 e or more.", "A Bader charge is not an oxidation state: in a salt it's usually smaller, and in an alloy it also counts how the atoms share the space.", "Our own script averages the atoms' charges, and gives any maximum of the density on a bond between two like atoms of a non-metal or metalloid to those atoms.", "The remaining notes are on the crystal's structure and ground state.", "Without a U, r²SCAN+rVV10 can turn an insulating oxide or halide with moments into a metal.", "r²SCAN+rVV10 can give a metal moments that are too large, or that the real one lacks, and can choose the wrong order."], "caution": "Some of these results are doubtful; see the notes after them.", "values": {"mean_charges_e": null}, "structure": {"cell": {"a": 22.197, "b": 4.241, "c": 8.198, "beta": 98.49}, "sites": [["Ba", "4i", 0.065, 0, 0.373], ["Ba", "4i", 0.2425, 0, 0.8005], ["Ba", "4i", 0.4122, 0, 0.1748], ["O", "4i", 0.0497, 0, 0.6632], ["O", "4i", 0.3011, 0, 0.0848], ["Cl", "4i", 0.3291, 0, 0.5062]], "relaxed_in": "r²SCAN+rVV10", "starting_structure": "a calculated one from the Alexandria database"}, "ground_state": {"method": "r²SCAN+rVV10", "program": "our DFT code", "energy_above_hull_meV_per_atom": 70, "magnetic_order": "ferromagnetic", "kind_of_order_is_decided_in_this_method": false}, "notes_on_the_results": {"notes": ["A run for this analysis departs from the ground state's: a moment differs by 0.48 μB. So one of the two isn't converged, or they are in different states. For that reason its figures, which follow, don't count as the crystal's values.", "Bader charges, in e, as each element's mean: Ba +1.26, O −1.45 and Cl −0.87.", "Where an element's atoms differ, their charges by site are: Ba1 +1.06, Ba2 +1.50 and Ba3 +1.22.", "The atoms' regions have mean volumes, in Å³, of: Ba 38.1, O 20.2 and Cl 35.9.", "The remaining notes are on the crystal's structure and ground state.", "The magnetic order is undecided, since a rougher run with opposed spins, which are slight within the atomic spheres, ended near or below parallel spins and wasn't followed up."]}, "run_times": {"this_property": ["Our DFT code, r²SCAN+rVV10 single point with Bader charges (12 atoms, 240 k-points, spin-polarised): 7.3 min on 16 vCPUs (Intel Xeon)."]}}